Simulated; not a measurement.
{"property": "core-level binding energies and their shifts (XPS)", "surface": "dried amorphous SiO₂, with strained, exposed Si and 1.4 free OH per nm²", "species": "Hacac (acetylacetone (enol)), adsorbed whole. 1 of its O is bonded to 1 Si of the surface. It donates 1 hydrogen bond and accepts 1 hydrogen bond.", "structure_from": "r²SCAN+rVV10 in our DFT code relaxed it, after a search with a learned potential. It's the lowest structure found in which the adsorbate stays whole, but the search also met a lower product of a reaction.", "series": ["Core levels after adsorption of the β-diketones on dried amorphous SiO₂, with strained, exposed Si and 1.4 free OH per nm², changing the end groups", "Core levels after adsorption of Hacac on amorphous SiO₂, changing how the surface is ended"], "slab": "The slab was cut from a glass that the learned potential PET-MAD-S 1.6 quenched from the melt, and that r²SCAN+rVV10 relaxed to zero stress. Its lower part is held, and the cut bonds there are capped with H or OH. That potential chose which silanols to condense, and annealed the top, and r²SCAN+rVV10 then chose among several forms. Here its cell has 60 O, 29 Si, 16 H and 5 C in all, on 1.45 nm², which makes 0.69 of the added species per nm². This is one patch of 1.5 nm² of one glass, whose sites differ from each other and from other patches'. It has strained small rings, and hollows about 5 Å deep. Its two silanols are a vicinal pair, with no hydrogen bond. One top Si is strongly flattened, and may be unusually reactive. The clean face is metastable, as a rearranged form of a slab of 95 atoms lies about 2.4 eV lower in r²SCAN+rVV10.", "definition": "A binding energy is the energy that takes one electron out of that atom's core shell, with the other electrons relaxed and the nuclei held, as in the main line of an X-ray photoelectron spectrum (XPS). It counts from the clean face's vacuum level, with the substrate's own lines held where they are on the clean face, as spectra are aligned in practice. A measured spectrum counts from the sample's Fermi level, and so lies several eV lower, so it's the distances between the lines here, the substrate's included, that compare with one. A shift is this line less the other, so that a positive one is a higher binding energy. Its initial-state part is the change in the depth of the shell's Kohn–Sham level without a hole, and its final-state part is the rest, which is negative where the hole is better screened. Satellites, multiplets and vibrations are left out.", "method": "Plane-wave PAW DFT in VASP 6.6.1, in r²SCAN, HSE06 and PBEsol, all on that one structure, with a cutoff of 450 eV, real-space projectors, Gaussian smearing of 0.05 eV, the Γ point, and the Coulomb kernel cut off across the vacuum. The PAW files are O, Si_GW, H and C. Each energy is the difference of two self-consistent total energies, with and without the hole (ΔSCF). The hole is spherical and has no spin, and the rest of the core is frozen. The runs have no spin. The electron leaves the slab. Our own classical correction turns the thin slab, with a hole in every cell, into a thick solid with one hole. It treats the hole as a charge in a layered dielectric (after Komsa and Pasquarello, Phys. Rev. Lett. 110, 095505, 2013), whose permittivity is the slab's own answer to a field in r²SCAN. With a hole the bands' fillings are held, with few or no empty bands, so VASP's warnings of too few bands and of their order are expected. The energy is minimised until a step gains under 3 meV, or for at most 16 steps (twice, if those still gain over 30), in PBEsol from the ground state's orbitals, and then in each other functional from the last one's. That aims at the state which grows out of the ground state, though where the hole pulls an empty level down, electrons can drift into it. Charges are Bader's, from critic2, and count the hole's own. They're only a rough guide to a shift, since a hole makes its atom's basin swell, and the border between two atoms of one element moves easily. So a species' gain of Bader electrons overstates what the hole draws from the slab, most of all where its atom is bonded to the surface. A bond here is a distance within about 0.4 Å of the sum of two covalent radii.", "scale": "The calculation gives only differences, so each functional is made to match one measured line of each element, which no shift depends on: O 1s at 539.9 eV in H2O gas (as given by Ozaki et al., 2016); C 1s at 290.84 eV in CH4 gas (as given by Wang and Chong, 2025); Si 2p3/2 at 107.1 eV in SiH4 gas (our estimate from the 107.3 eV that Ozaki et al., 2016 give for Si 2p, which we take for the doublet's centre).", "known_errors": "Our lab check was on OH, water and small molecules on oxides, half of them on TiO₂. r²SCAN missed 14 measured shifts between two lines of one element in one sample by 0.30 eV on average, or 11% of their mean size (HSE06 by 0.31 eV and PBEsol by 0.29 eV), and by 1.1 at most, and had the right sign in 14 of the 14 of 0.2 eV or more. It missed 4 distances between lines of unlike elements by 0.34 eV on average, or 0.16% (HSE06 by 0.26 eV and PBEsol by 0.53 eV), and by 0.5 at most. That met our own marks. It had no case like this one, with such a species on this sort of substrate, so these values' errors may be larger. On the molecules by which we chose the PAW files, r²SCAN's shifts differed on average from those of all-electron PySCF, whose whole core relaxes, by 0.03 eV for O (2%; 8 molecules; 0.05 eV in the final-state part alone), 0.05 eV for C (1%; 10 molecules; 0.03 eV in the final-state part alone) and 0.18 eV for Si (7%; 6 molecules; 0.11 eV in the final-state part alone). In tests on a few insulators and semiconductors, a line moved by 0.03 eV on average and 0.16 at most with the holes twice as far apart, at the same coverage (21 holes, in PBEsol); by 0.03 eV on average and 0.10 at most with a thicker slab (9 holes, in PBEsol); by 0.01 eV on average and 0.08 at most with a finer k-mesh (15 holes, in PBEsol); by 0.03 eV on average and 0.13 at most with a cutoff of 600 eV and exact projectors (9 holes, in r²SCAN). Between our thin slabs of one compound, the distance of the substrate's own lines from each other varies by up to about 0.4 eV (0.7 in SrTiO₃). No shift of a surface species from a free molecule was checked against measurements, and such a one also has the error of the face's vacuum level. The lines are for this coverage, and include the field of the species in the other cells. In three PBEsol tests outside metals, a quarter of the coverage moved a line by 0.14 to 0.37 eV, or 14 to 27% of the species' change to the vacuum level. A line also depends on its structure: bonds 0.02 Å shorter moved one molecule's Hf 4f by 0.22 eV.", "substrate": {"about": "Its own lines are of a hole on one atom near the clean slab's middle, which is only 5 Å under its outermost atoms, moved by their initial-state shifts to the mean of that element's atoms there.", "binding_energy_eV": {"Si 2p3/2": {"r²SCAN": 108.81, "HSE06": 108.85, "PBEsol": 108.57}, "O 1s": {"r²SCAN": 538.17, "HSE06": 538.16, "PBEsol": 538.18}}, "standard_deviation_of_those_atoms'_levels_in_r²SCAN_eV": {"Si": 0.18, "O": 0.16}, "electronic_permittivity_in_the_slab's_middle_in_r²SCAN": 2.3, "change_of_the_vacuum_level_from_the_clean_face's_in_r²SCAN_eV": -0.73}, "lines": [{"line": "O 1s", "atom": "O1", "which_is": "O in Hacac, bonded to C, and to Si of the surface", "atoms_like_it_with_itself": 1, "bond_lengths_ang": {"C": [1.3], "surface Si": [1.72]}, "height_over_the_clean_face's_outermost_heavy_atom_ang": 0.0, "binding_energy_eV": {"r²SCAN": 538.81, "HSE06": 538.79, "PBEsol": 538.82}, "shifts": [{"from": "the substrate's own line", "eV": {"r²SCAN": 0.64, "HSE06": 0.63, "PBEsol": 0.64}, "initial-state_part_in_r²SCAN_eV": 0.93, "final-state_part_in_r²SCAN_eV": -0.29}, {"from": "free Hacac's O bonded to C", "eV": {"r²SCAN": 1.6, "HSE06": 1.61, "PBEsol": 1.49}, "initial-state_part_in_r²SCAN_eV": 2.11, "final-state_part_in_r²SCAN_eV": -0.51}], "in_r²SCAN": {"bader_charge_without_and_with_the_hole_e": [-1.37, -0.8], "species'_gain_of_bader_electrons_with_the_hole": 0.16, "correction_for_the_hole's_images_already_included_eV": 2.27}}, {"line": "C 1s", "atom": "C2", "which_is": "C in Hacac, bonded to O and 2 C", "atoms_like_it_with_itself": 2, "bond_lengths_ang": {"O": [1.3], "C": [1.39, 1.48]}, "height_over_the_clean_face's_outermost_heavy_atom_ang": 0.4, "doubt": "Its energy was slow to settle, probably as electrons drifted into a level that the hole pulls down. So every functional's value may include some or all of that transfer, and a measured line may be split, or lie higher. ", "binding_energy_eV": {"r²SCAN": 293.83, "HSE06": 294.04, "PBEsol": 293.72}, "shifts": [{"from": "free Hacac's C bonded to O and 2 C (the mean of 2 such atoms, at 292.87 eV in r²SCAN)", "eV": {"r²SCAN": 0.96, "HSE06": 0.99, "PBEsol": 0.86}, "initial-state_part_in_r²SCAN_eV": 1.98, "final-state_part_in_r²SCAN_eV": -1.02}], "in_r²SCAN": {"bader_charge_without_and_with_the_hole_e": [0.69, -0.39], "species'_gain_of_bader_electrons_with_the_hole": 0.13, "range_of_the_like_atoms'_initial-state_shifts_from_this_one_eV": [0.0, 0.15], "correction_for_the_hole's_images_already_included_eV": 2.3}}, {"line": "O 1s", "atom": "O3", "which_is": "O in Hacac, bonded to H and C", "atoms_like_it_with_itself": 1, "bond_lengths_ang": {"H": [1.04], "C": [1.3]}, "hydrogen_bonds": ["accepted from O, 2.04 Å from the H", "donated to O, 1.47 Å from the H"], "height_over_the_clean_face's_outermost_heavy_atom_ang": -0.9, "binding_energy_eV": {"r²SCAN": 539.6, "HSE06": 539.58, "PBEsol": 539.55}, "shifts": [{"from": "the substrate's own line", "eV": {"r²SCAN": 1.43, "HSE06": 1.42, "PBEsol": 1.38}, "initial-state_part_in_r²SCAN_eV": 1.83, "final-state_part_in_r²SCAN_eV": -0.4}, {"from": "free Hacac's O bonded to H and C", "eV": {"r²SCAN": 0.91, "HSE06": 0.92, "PBEsol": 0.83}, "initial-state_part_in_r²SCAN_eV": 1.95, "final-state_part_in_r²SCAN_eV": -1.04}], "in_r²SCAN": {"bader_charge_without_and_with_the_hole_e": [-1.25, -0.75], "species'_gain_of_bader_electrons_with_the_hole": 0.14, "correction_for_the_hole's_images_already_included_eV": 2.25}}, {"line": "C 1s", "atom": "C4", "which_is": "C in Hacac, bonded to 3 H and C", "atoms_like_it_with_itself": 2, "bond_lengths_ang": {"H": [1.09, 1.09, 1.09], "C": [1.48]}, "height_over_the_clean_face's_outermost_heavy_atom_ang": 1.0, "binding_energy_eV": {"r²SCAN": 291.33, "HSE06": 291.37, "PBEsol": 291.25}, "shifts": [{"from": "free Hacac's C bonded to 3 H and C (the one at 290.88 eV in r²SCAN, 1.50 Å from its heavy neighbour)", "eV": {"r²SCAN": 0.45, "HSE06": 0.43, "PBEsol": 0.37}, "initial-state_part_in_r²SCAN_eV": 1.19, "final-state_part_in_r²SCAN_eV": -0.74}], "in_r²SCAN": {"bader_charge_without_and_with_the_hole_e": [-0.03, -1.15], "species'_gain_of_bader_electrons_with_the_hole": 0.08, "range_of_the_like_atoms'_initial-state_shifts_from_this_one_eV": [0.0, 0.14], "correction_for_the_hole's_images_already_included_eV": 2.39}}, {"line": "C 1s", "atom": "C5", "which_is": "C in Hacac, bonded to H and 2 C", "atoms_like_it_with_itself": 1, "bond_lengths_ang": {"H": [1.08], "C": [1.39, 1.4]}, "height_over_the_clean_face's_outermost_heavy_atom_ang": 0.2, "binding_energy_eV": {"r²SCAN": 291.1, "HSE06": 291.14, "PBEsol": 291.12}, "shifts": [{"from": "free Hacac's C bonded to H and 2 C", "eV": {"r²SCAN": 0.96, "HSE06": 0.98, "PBEsol": 0.88}, "initial-state_part_in_r²SCAN_eV": 1.77, "final-state_part_in_r²SCAN_eV": -0.81}], "in_r²SCAN": {"bader_charge_without_and_with_the_hole_e": [0.16, -1.25], "species'_gain_of_bader_electrons_with_the_hole": 0.11, "correction_for_the_hole's_images_already_included_eV": 2.31}}, {"line": "Si 2p3/2", "atom": "Si6", "which_is": "surface Si bonded to 4 O, and to O of the species", "atoms_like_it_with_itself": 1, "bond_lengths_ang": {"O": [1.7, 1.73, 1.74, 1.79], "species O": [1.72]}, "height_over_the_clean_face's_outermost_heavy_atom_ang": -1.5, "binding_energy_eV": {"r²SCAN": 109.35, "HSE06": 109.42, "PBEsol": 109.07}, "shifts": [{"from": "the substrate's own line", "eV": {"r²SCAN": 0.53, "HSE06": 0.56, "PBEsol": 0.5}, "initial-state_part_in_r²SCAN_eV": 0.79, "final-state_part_in_r²SCAN_eV": -0.26}], "in_r²SCAN": {"bader_charge_without_and_with_the_hole_e": [3.24, 3.37], "correction_for_the_hole's_images_already_included_eV": 2.16}}], "agreement_of_the_functionals": {"shifts_whose_sign_they_agree_on": 8, "shifts_whose_sign_they_disagree_on": 0, "their_mean_span": "0.08 eV, or 8% of the shifts' mean size"}, "clean_face's_top_atoms'_binding_energies_in_r²SCAN_eV": ["O bonded to H and Si, 0.3 Å deep: 538.64", "Si bonded to 4 O, 1.1 Å deep: 109.34", "O bonded to 2 Si, 1.6 Å deep: 537.91"], "structure": {"about": "In Å, with z along the outward normal. The atoms with lines are numbered, and the rest of the species and the slab's nearest atoms follow.", "cell_ang": [[12.048, 0.0, 0.0], [-0.184, 12.041, 0.0], [0.0, 0.0, 22.0]], "atoms": ["O1 0.00 0.00 0.00", "C2 1.03 -0.71 0.35", "O3 2.02 1.84 -0.91", "C4 0.73 -2.02 0.99", "C5 2.33 -0.25 0.23", "Si6 -0.86 -0.01 -1.49", "C 2.75 1.00 -0.25", "C 4.13 1.48 -0.02", "H 0.21 -2.64 0.26", "H 0.04 -1.86 1.82", "H 1.63 -2.54 1.33", "H 3.11 -0.87 0.65", "H 4.11 2.51 0.33", "H 4.69 0.85 0.67", "H 4.66 1.49 -0.98", "H 1.20 1.46 -1.44", "O 0.23 1.03 -2.45", "O -1.60 1.48 -1.08", "O 0.05 -1.36 -2.07", "O -2.38 -0.85 -1.35", "H 1.82 3.79 -0.34", "Si 0.23 1.73 -3.90", "O 3.89 1.42 -3.64", "O -2.16 0.46 -3.89", "O 1.57 2.62 -4.06", "O 4.79 -0.91 -2.62", "O 2.02 -4.78 -0.58", "O 1.98 4.72 -0.14", "O 4.42 -3.00 -1.03", "Si -2.95 2.26 -1.35", "O 2.30 -0.67 -3.46", "Si -3.97 -0.47 -1.58", "Si 1.26 -1.85 -3.04", "O -4.13 1.10 -1.04", "Si 3.83 -0.22 -3.74", "O 2.21 -3.02 -2.40", "O -2.00 -2.17 -3.83", "O -5.24 -1.39 -1.00", "Si -2.95 -0.93 -4.21", "Si 3.15 -3.99 -1.52"]}, "run_times": ["the ground state of a slab in VASP, in PBEsol and then r²SCAN and then HSE06, with its answer to a field (110 atoms): 720 s on 16 vCPUs (AMD EPYC).", "a core hole of a slab in VASP, in PBEsol and then r²SCAN and then HSE06, 6 runs (110 atoms): 447 to 599 s each on 16 vCPUs (AMD EPYC, Intel Xeon)."]}